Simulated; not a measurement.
{"formula": "C24H26N4Ni2O16", "space_group": "P-1", "property": "orbital make-up of the electronic states", "method": {"name": "r²SCAN+rVV10, with Löwdin's projections of the states", "program": "our DFT code", "known_error": "In our tests on 61 crystals, our DFT code and VASP agreed within 0.05 eV on a centre and 1 point on a share nine times in ten, but another choice of orbitals often changes a share by 10 to 60% of itself, and typically moves a centre by 0.1 eV, or by 0.3 for an early metal's d and 0.7 for a metal's p."}, "notes": ["Our DFT code projects the states on free atoms' orbitals, made orthogonal by Löwdin's method, and our own script averages over energy, so counts and shares are approximate.", "A shell's centre is the mean energy of the middle 80% of its filled states, over all its element's atoms, and its marks are the means around their 10% and 90% points. Its count includes its share of the bonds, so a formally empty shell has one too.", "Energies are from the valence-band top, and states are counted down to −12 eV. A shell may have gaps between its marks, so its centre is a mean and needn't be a level. Weight in a distant band can pull a mark far out, and the centre too.", "The shares of the highest filled and the lowest empty state are means over any states that are degenerate with them. Those within 0.3 eV can differ, since a flatter band nearby can outweigh that state.", "The rest of the states lies in shells that aren't named, such as most elements' outer s, or in no orbital, as between the atoms. Most metals' empty p shells aren't projected on, so their neighbours' counts and shares take in part of that weight.", "The remaining notes are on the crystal's structure and ground state.", "Without a U, the gap in r²SCAN+rVV10 of a compound with moments on an open d shell can be several times too narrow.", "r²SCAN+rVV10 can choose the wrong magnetic order, or give one to a crystal that really has none."], "caution": "Some of these results are doubtful; see the notes after them.", "structure": {"cell": {"a": 7.53, "b": 10.08, "c": 10.686, "alpha": 105.96, "beta": 105.54, "gamma": 109.29}, "sites": [["N", "2i", 0.0751, 0.2577, 0.2061], ["N", "2i", 0.3969, 0.9107, 0.6601], ["H", "2i", 0.0223, 0.3835, 0.7067], ["H", "2i", 0.0788, 0.049, 0.7445], ["H", "2i", 0.1362, 0.8937, 0.3447], ["H", "2i", 0.1904, 0.5857, 0.9557], ["H", "2i", 0.1985, 0.5725, 0.483], ["H", "2i", 0.1649, 0.2684, 0.9363], ["H", "2i", 0.3577, 0.9884, 0.8467], ["H", "2i", 0.3733, 0.3325, 0.9138], ["H", "2i", 0.4056, 0.8329, 0.4631], ["H", "2i", 0.4121, 0.5951, 0.7122], ["H", "2i", 0.4018, 0.5225, 0.1163], ["H", "2i", 0.4528, 0.3662, 0.7283], ["H", "2i", 0.4475, 0.3072, 0.1239], ["Ni", "2i", 0.3653, 0.127, 0.2469], ["C", "2i", -0.0045, 0.4847, 0.7317], ["C", "2i", 0.0546, 0.7247, 0.8974], ["C", "2i", 0.0815, 0.9806, 0.5335], ["C", "2i", 0.0885, 0.5956, 0.8692], ["C", "2i", 0.1269, 0.4914, 0.3737], ["C", "2i", 0.1475, 1.0047, 0.6767], ["C", "2i", 0.1581, 0.8575, 0.0395], ["C", "2i", 0.1641, 0.3624, 0.3435], ["C", "2i", 0.1768, 0.9168, 0.456], ["C", "2i", 0.2963, 0.338, 0.4605], ["C", "2i", 0.304, 0.9694, 0.7356], ["C", "2i", 0.3306, 0.8833, 0.5217], ["O", "2i", 0.0987, 0.8428, 0.1359], ["O", "2i", 0.1002, 0.1328, 0.1648], ["O", "2i", 0.302, 0.9753, 0.0534], ["O", "2i", 0.318, 0.4112, 0.5833], ["O", "2i", 0.3132, 0.3334, 0.9859], ["O", "2i", 0.3785, 0.2491, 0.433], ["O", "2i", 0.4781, 0.6316, 0.1789], ["O", "2i", 0.4698, 0.6965, 0.7888]], "relaxed_in": "r²SCAN+rVV10", "starting_structure": "a measured one from the Crystallography Open Database"}, "values": {"filled_shells": {"N 2p": {"electrons_per_atom": 3.0, "centre_eV": -6.13, "lower_mark_eV": -10.1, "upper_mark_eV": -2.1}, "H 1s": {"electrons_per_atom": 0.5, "centre_eV": -6.91, "lower_mark_eV": -9.5, "upper_mark_eV": -4.1}, "Ni 3d": {"electrons_per_atom": 8.2, "centre_eV": -1.68, "lower_mark_eV": -4.5, "upper_mark_eV": -0.4}, "C 2p": {"electrons_per_atom": 2.5, "centre_eV": -5.54, "lower_mark_eV": -9.4, "upper_mark_eV": -1.9}, "O 2p": {"electrons_per_atom": 4.8, "centre_eV": -4.32, "lower_mark_eV": -8.4, "upper_mark_eV": -1.6}}, "shares_within_0.3_eV_of_the_valence_band_top_percent": {"Ni 3d": 38, "O 2p": 37, "N 2p": 9, "C 2p": 8, "H 1s": 1, "the rest": 6}, "shares_within_0.3_eV_of_the_conduction_band_bottom_percent": {"C 2p": 56, "N 2p": 19, "Ni 3d": 11, "O 2p": 10, "the rest": 4}, "shares_of_the_highest_filled_state_percent": {"Ni 3d": 38, "O 2p": 38, "N 2p": 9, "C 2p": 8, "H 1s": 1, "the rest": 5}, "shares_of_the_lowest_empty_state_percent": {"C 2p": 59, "N 2p": 23, "Ni 3d": 9, "O 2p": 5, "the rest": 4}}, "ground_state": {"method": "r²SCAN+rVV10", "program": "our DFT code", "energy_above_hull_meV_per_atom": 219, "magnetic_order": "antiferromagnetic"}, "notes_on_the_results": {"notes": ["What a shell has below the lowest energy that is counted, as in the 2s bands of N, O and F, is left out, so its count can be short. That limit may run through a band here, so the marks and centres of N 2p may depend on it.", "The remaining notes are on the crystal's structure and ground state.", "Its volume ends 7% smaller than in the measured structure from which it began. The calculation leaves out thermal and zero-point expansion."]}, "run_times": {"this_property": ["Our DFT code, r²SCAN+rVV10 single point with density of states (72 atoms, 36 k-points, 378-point k-mesh for the density of states, spin-polarised): 16 min on 16 vCPUs (AMD EPYC)."]}}